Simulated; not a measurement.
{"material": "amorphous Ti₆₉Ge₂₁Hf₁₀ oxide", "family": "optical oxide films and glasses", "design": {"base": "Ti", "second": "Hf", "second_percent": 10, "third": "Ge", "third_percent": 21, "fourth": null, "fourth_percent": 0}, "nominal_atomic_percent": {"Ge": 7.0, "Hf": 3.33, "O": 66.67, "Ti": 23.0}, "method": "One cell of this glass, which learned potentials quenched from the melt and DFT then relaxed. One cell's values scatter about the glass's. Springs kept the hot anions from pairing. So fast a quench leaves more disorder than a real glass has, and the composition may really crystallise or unmix. VASP then calculated the cells in r²SCAN+rVV10 at one k-point, without spin. A cell counts as relaxed if no force is over 0.15 eV/Å. A learned potential proposes how the ions follow a strain or a field, and directions in which it slides are pinned. That can leave one cell's modulus a fifth too high. The moduli are Voigt's averages, an upper bound. Neighbours are counted within 1.32 times the cation's usual distance to its three nearest anions, and their means are over the cations. The mean bond length averages each kind of bond's median. The formation energy is from the elements' crystals and molecules, whose runs had their own cutoff and k-meshes, with no correction. The electrons' responses are plain r²SCAN's. The spectrum is of independent electrons on a finer mesh, with the empty bands raised by HSE06's shift. Tauc's line is fitted where α is 30,000 to 200,000 per cm, and no gap is given where it ends well below the cells' lowest transitions. The index is at 633 nm, from ε∞ in a finite field, with that spectrum's dispersion.", "check_against_measurements": {"summary": "Against measurements on dense films and bulk glasses of oxides and oxynitrides, this method's mean error, and its root-mean-square error in a change, were: density 1% low and 5% (45 cases); Young's modulus 18% low and 21% (29 cases); index 1% high and 3% (34 cases); dielectric constant κ 3% low and 37% (76 cases); Tauc gap 13% low and 23% (31 cases, and 1 with no value). Over amorphous materials of all sorts, they were 1% high and 2% for 50 bond lengths, and 1% high and 13% for 53 coordination numbers. No formation energy or thermal conductivity was compared.", "properties": {"density": {"bar": "met", "least_change_taken_as_resolved": "12%"}, "Young's modulus": {"bar": "missed, with an error in a change of 21% (23% among films), against a bar of 11% and 64% for predicting no change", "least_change_taken_as_resolved": "26%"}, "refractive index": {"bar": "missed, with an error in a change of 4.1% among films, against a bar of 3.5% and 19% for predicting no change", "least_change_taken_as_resolved": "7%"}, "dielectric constant κ": {"bar": "missed, with an error in a change of 37% (45% among films), against a bar of 15% and 90% for predicting no change", "least_change_taken_as_resolved": "57%"}, "Tauc gap": {"bar": "missed, with an error in a change of 23%, against a bar of 9% and 39% for predicting no change", "least_change_taken_as_resolved": "26%"}, "mean bond length": {"bar": "missed, with an error in a change of 2.7% among films, against a bar of 2% and 22% for predicting no change", "least_change_taken_as_resolved": "4%"}, "mean coordination number": {"bar": "missed, with an error in a change of 13% (15% among films), against a bar of 10% and 69% for predicting no change", "least_change_taken_as_resolved": "17%"}}}, "atoms_in_the_cell": {"Ge": 7, "Hf": 3, "O": 66, "Ti": 23}, "density_g_per_cm3": 4.563, "youngs_modulus_gpa": 120.313, "mean_coordination": 5.364, "mean_bond_length_angstrom": 1.943, "formation_energy_ev_per_atom": -2.977, "bulk_modulus_gpa": 101.556, "shear_modulus_gpa": 46.184, "failures": [], "structure_from_the_learned_potential": {"cubic_cell_side_angstrom": 10.527, "positions_angstrom": {"Ge": [[3.026, 5.158, 5.078], [5.284, 1.888, 7.586], [6.054, 1.415, 2.195], [2.883, 10.498, 0.047], [8.089, 2.557, 8.255], [2.998, 7.898, 6.683], [2.178, 5.006, 1.848]], "Hf": [[4.385, 3.725, 10.466], [8.392, 7.338, 7.531], [8.995, 0.519, 0.352]], "O": [[2.168, 5.784, 3.496], [0.455, 4.398, 1.792], [9.273, 8.957, 1.002], [1.462, 2.162, 6.576], [10.11, 3.906, 5.575], [8.643, 6.227, 1.046], [1.929, 8.995, 10.467], [3.106, 0.596, 4.218], [6.502, 0.139, 5.361], [9.714, 0.725, 5.343], [3.285, 8.761, 3.028], [6.929, 8.858, 7.381], [9.931, 7.835, 8.825], [6.617, 6.048, 7.29], [5.588, 6.112, 3.678], [8.988, 3.757, 0.514], [5.691, 8.449, 4.847], [1.032, 10.169, 7.332], [2.402, 3.674, 0.549], [5.812, 2.418, 3.616], [7.408, 9.509, 10.119], [3.782, 5.643, 9.376], [1.404, 3.352, 8.712], [2.58, 0.909, 1.469], [6.917, 2.174, 7.025], [10.475, 0.304, 2.029], [1.892, 5.047, 6.461], [1.385, 8.081, 5.734], [2.496, 0.92, 9.191], [7.655, 0.975, 1.757], [5.218, 0.401, 8.501], [4.086, 4.78, 1.886], [1.874, 6.28, 0.605], [8.513, 9.135, 3.765], [3.409, 6.968, 5.098], [4.802, 4.853, 5.549], [3.766, 9.446, 6.287], [7.879, 1.477, 9.555], [9.201, 8.853, 6.343], [7.382, 4.277, 5.163], [7.688, 7.036, 5.454], [10.3, 10.477, 9.3], [2.28, 7.828, 8.313], [9.379, 5.72, 3.624], [5.37, 10.414, 2.899], [3.11, 3.541, 4.371], [9.642, 5.84, 6.909], [0.525, 7.627, 2.738], [7.543, 6.87, 9.403], [6.462, 7.828, 1.712], [4.493, 9.852, 0.403], [0.097, 1.962, 10.362], [5.064, 7.922, 9.358], [6.963, 4.583, 2.401], [5.906, 5.211, 0.001], [4.183, 7.223, 1.148], [5.191, 2.195, 0.888], [0.905, 9.667, 3.994], [10.273, 4.998, 9.221], [4.496, 6.952, 7.166], [4.676, 3.157, 8.582], [7.666, 4.189, 8.705], [9.759, 2.534, 7.733], [4.359, 1.57, 6.132], [1.122, 2.107, 3.826], [9.015, 2.948, 3.253]], "Ti": [[8.584, 5.149, 9.931], [6.08, 9.434, 8.888], [0.142, 9.735, 5.829], [0.722, 8.97, 8.892], [7.883, 7.842, 0.538], [5.649, 6.635, 5.674], [2.732, 2.062, 5.301], [1.603, 0.608, 2.926], [0.865, 1.489, 8.453], [0.45, 4.272, 7.308], [9.97, 9.103, 2.722], [4.784, 8.881, 1.93], [5.543, 6.245, 8.799], [9.999, 2.356, 4.613], [5.585, 5.935, 1.837], [8.81, 5.404, 5.252], [7.436, 9.129, 5.266], [5.998, 4.149, 4.067], [8.952, 4.525, 2.279], [1.93, 7.814, 3.86], [3.05, 7.151, 10.134], [0.516, 3.68, 10.47], [4.756, 10.235, 4.969]]}}, "structure_relaxed_by_dft": {"cubic_cell_side_angstrom": 10.522, "positions_angstrom": {"Ge": [[3.031, 5.156, 5.071], [5.276, 1.888, 7.571], [6.039, 1.415, 2.187], [2.901, 10.519, 0.045], [8.081, 2.54, 8.23], [3.001, 7.891, 6.685], [2.168, 5.008, 1.847]], "Hf": [[4.374, 3.736, 10.452], [8.398, 7.34, 7.542], [8.983, 0.516, 0.346]], "O": [[2.169, 5.789, 3.495], [0.433, 4.402, 1.79], [9.286, 8.946, 0.988], [1.467, 2.14, 6.591], [10.126, 3.911, 5.578], [8.619, 6.215, 1.057], [1.941, 9.01, 10.468], [3.095, 0.587, 4.216], [6.502, 0.137, 5.336], [9.707, 0.715, 5.344], [3.301, 8.749, 3.044], [6.929, 8.857, 7.377], [9.924, 7.832, 8.848], [6.628, 6.045, 7.281], [5.618, 6.109, 3.681], [8.951, 3.728, 0.535], [5.691, 8.445, 4.843], [1.035, 10.157, 7.326], [2.386, 3.679, 0.548], [5.796, 2.42, 3.611], [7.421, 9.501, 10.108], [3.791, 5.641, 9.379], [1.393, 3.372, 8.708], [2.575, 0.917, 1.478], [6.913, 2.146, 6.993], [10.462, 0.298, 2.03], [1.898, 5.058, 6.465], [1.385, 8.07, 5.729], [2.49, 0.944, 9.183], [7.646, 0.961, 1.756], [5.194, 0.399, 8.489], [4.085, 4.794, 1.876], [1.87, 6.287, 0.602], [8.523, 9.108, 3.766], [3.421, 6.968, 5.1], [4.806, 4.85, 5.541], [3.758, 9.447, 6.279], [7.862, 1.466, 9.539], [9.196, 8.846, 6.347], [7.388, 4.271, 5.184], [7.687, 7.033, 5.456], [10.287, 10.48, 9.274], [2.279, 7.827, 8.316], [9.387, 5.731, 3.632], [5.352, 10.408, 2.891], [3.093, 3.533, 4.366], [9.641, 5.846, 6.908], [0.549, 7.627, 2.708], [7.54, 6.859, 9.399], [6.465, 7.821, 1.707], [4.505, 9.852, 0.402], [0.078, 1.959, 10.355], [5.08, 7.924, 9.356], [6.962, 4.565, 2.408], [5.925, 5.194, 0.014], [4.192, 7.225, 1.139], [5.171, 2.197, 0.881], [0.91, 9.657, 3.99], [10.217, 4.989, 9.23], [4.513, 6.962, 7.167], [4.686, 3.167, 8.573], [7.64, 4.175, 8.678], [9.76, 2.534, 7.72], [4.351, 1.571, 6.114], [1.102, 2.107, 3.839], [9.003, 2.947, 3.265]], "Ti": [[8.525, 5.102, 9.944], [6.081, 9.438, 8.883], [0.145, 9.727, 5.825], [0.72, 8.971, 8.906], [7.894, 7.835, 0.536], [5.657, 6.64, 5.66], [2.722, 2.051, 5.295], [1.589, 0.617, 2.932], [0.862, 1.49, 8.422], [0.441, 4.301, 7.311], [9.976, 9.086, 2.712], [4.797, 8.868, 1.927], [5.549, 6.251, 8.783], [9.977, 2.356, 4.631], [5.597, 5.927, 1.837], [8.805, 5.404, 5.254], [7.446, 9.125, 5.268], [6.009, 4.141, 4.073], [8.953, 4.521, 2.291], [1.939, 7.816, 3.86], [3.051, 7.156, 10.134], [0.501, 3.674, 10.459], [4.75, 10.22, 4.956]]}}, "run_times": ["melt and quench on the learned potential PET-MAD-S 1.6 (with VASP's single points, to correct its pressure), 6 runs (99 to 102 atoms): 3,142 to 4,383 s each on 4 vCPUs (Intel Xeon).", "r²SCAN+rVV10 relaxation in VASP, 6 runs (99 to 102 atoms): 498 to 2,288 s each on 16 vCPUs (AMD EPYC, Intel Xeon).", "r²SCAN response to a field in VASP, 4 runs (99 to 102 atoms): 1,381 to 3,530 s each on 16 vCPUs (AMD EPYC, Intel Xeon).", "r²SCAN+rVV10 force constants in VASP, 4 runs (99 to 102 atoms): 928 to 1,408 s each on 16 vCPUs (AMD EPYC, Intel Xeon).", "r²SCAN+rVV10 elastic constants in VASP, 6 runs (99 to 102 atoms): 1,984 to 3,178 s each on 16 vCPUs (AMD EPYC, Intel Xeon).", "HSE06 levels in VASP, 4 runs (99 to 102 atoms): 222 to 483 s each on 16 vCPUs (AMD EPYC, Intel Xeon).", "r²SCAN optical spectrum in VASP, 4 runs (99 to 102 atoms): 877 to 1,246 s each on 16 vCPUs (AMD EPYC)."]}